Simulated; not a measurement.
{"formula": "Pt5RhSe12", "space_group": "C2/m", "property": "electric field gradients and quadrupole couplings", "method": {"name": "r²SCAN+rVV10", "program": "dft", "known_error": "In our tests on 74 crystals, 83 quadrupole couplings of various elements lay typically 10% from the measured ones, and within 25% four times in five, though small ones can be far off."}, "notes": ["The gradients are for atoms at rest. Vzz is the tensor's principal value of largest size. A site's number counts its element's sites in the structure's order.", "Spin–orbit coupling is left out, which can move the gradients at and beside Pt. In our tests it moved some heavy elements' by next to nothing, and Bi's in Bi₂Se₃ by over half."], "caution": "Some of these results are doubtful; see the notes after them.", "values": {"sites": {"Pt1": {"Vzz_1e21_V_per_m2": null}, "Pt2": {"Vzz_1e21_V_per_m2": null}, "Pt3": {"Vzz_1e21_V_per_m2": null}, "Rh": {"Vzz_1e21_V_per_m2": 4.2, "asymmetry": 0.02, "Vzz_axis": "at 59° to its shortest bond (to Se)"}, "Se1": {"Vzz_1e21_V_per_m2": -11.0, "asymmetry": 0.23}, "Se2": {"Vzz_1e21_V_per_m2": -4.58, "asymmetry": 0.02}, "Se3": {"Vzz_1e21_V_per_m2": -4.41, "asymmetry": 0.01}, "Se4": {"Vzz_1e21_V_per_m2": -10.8, "asymmetry": 0.23}}}, "structure": {"cell": {"a": 6.431, "b": 11.139, "c": 10.869, "beta": 101.41}, "sites": [["Pt", "2a", 0, 0, 0], ["Pt", "4g", 0, 0.3333, 0], ["Pt", "4h", 0, 0.1666, 0.5], ["Rh", "2d", 0, 0.5, 0.5], ["Se", "4i", 0.2096, 0, 0.6211], ["Se", "4i", 0.3742, 0, 0.1223], ["Se", "8j", 0.1256, 0.1667, 0.8774], ["Se", "8j", 0.2061, 0.3345, 0.6211]], "relaxed_in": "r²SCAN+rVV10", "starting_structure": "a calculated one from the Alexandria database"}, "ground_state": {"method": "r²SCAN+rVV10", "program": "dft", "energy_above_hull_meV_per_atom": 12, "magnetic_order": "none"}, "notes_on_the_results": {"notes": ["In 10²¹ V/m², Vzz comes out as +8.75 (asymmetry 0.00) at Pt1, +8.75 (asymmetry 0.01) at Pt2 and +9.34 (asymmetry 0.02) at Pt3. That isn't given as a value, since it's what is left of large parts that cancel, on which our codes have disagreed.", "By Löwdin's projections, Rh's d orbitals hold 8.14 electrons, and dxy + dx²−y² − (dxz + dyz)/2 − dz² is −0.02, with z along the axis of Vzz. These counts move charge from anions to cations, so they compare only between sites with like neighbours, and to about 0.03 electron. A positive imbalance makes Vzz more positive, but uneven p orbitals, which aren't counted, often outweigh it.", "At Se1, Se2, Se3 and Se4, a coarser mesh of k-points may change the gradient by up to a quarter, or by 0.04 × 10²¹ V/m² where it is small."]}, "run_times": {"this_property": ["r²SCAN+rVV10 single point with electric field gradients, 2 runs (18 atoms): 22 s (288 k-points) and 50 s (540 k-points) on 16 vCPUs (AMD EPYC).", "r²SCAN+rVV10 single point (18 atoms, 320 k-points): 44 s on 16 vCPUs (AMD EPYC).", "Together these used 31 vCPU-minutes."]}}